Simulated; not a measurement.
{"formula": "Ca4PdN2", "space_group": "Cmcm", "property": "point defect", "of": {"defect": "P on N's site"}, "method": {"name": "r²SCAN supercell at one k-point, searched from several starting structures in PBEsol, relaxed in VASP, given its energies by single points in our DFT code, corrected for its size, and set against HSE06's band edges", "program": "VASP 6.6.1 for the supercells' structures, with our DFT code for their energies, our DFT code for the band edges and the permittivity, and pydefect 0.10.1 for the correction", "known_error": "This sort of defect wasn't checked systematically, but donors' levels deeper than 0.1 eV were 0.4 eV from measured ones on average, and anion vacancies' 0.6 eV, and localised holes were up to 0.8 eV too deep; formation energies were 0.5 eV off for Schottky and Frenkel pairs, nearly all in halides, and a like calculation of neutral oxygen vacancies was 0.8 eV off. All those tests but the oxygen vacancies' had VASP's energies for the supercells, and not our DFT code's. The cells weren't relaxed again in our DFT code, which would usually change the energies only slightly."}, "notes": ["Charges from +4 to −2 were calculated, in a supercell of 70 atoms whose images lie 11.0 Å apart. There, at one mean-value k-point, away from Γ, VASP relaxed 23 defect structures with PBEsol, and then, with r²SCAN, the best at each charge that the defect held. A relaxation stops, often at its first step in the second functional, once it is predicted to gain under 4 meV more in the first or 8 meV in the second, and that gain is counted. One that runs out of steps may have up to 50 meV left. The size correction (after Kumagai and Oba) uses a static permittivity of 20 to 34 by axis."], "caution": "Some of these results are doubtful; see the notes after them.", "structure": {"cell": {"a": 3.675, "b": 12.082, "c": 12.311}, "sites": [["Ca", "4a", 0, 0, 0], ["Ca", "4c", 0, 0.4398, 0.25], ["Ca", "8f", 0, 0.2617, 0.5999], ["Pd", "4c", 0, 0.1223, 0.25], ["N", "8f", 0, 0.3637, 0.0697]], "relaxed_in": "r²SCAN", "starting_structure": "a calculated one from the Alexandria database"}, "values": {"host_band_gap_eV": 0.76, "stable_charges": [1, 0], "transition_levels": [{"charges": "+1/0", "above_valence_band_eV": 0.26, "below_conduction_band_eV": 0.51}], "formation_energy_with_fermi_level_at_valence_band_top_eV": {"+3": 1.69, "+2": 1.77, "+1": 0.87, "0": 1.12}, "formation_energy_with_fermi_level_in_mid_gap_eV": 1.12, "growth_for_these_energies": {"favours_the_defect": "most", "chemical_potentials_from_elements_at_0_K_eV": {"P": -2.93, "N": -1.45}, "in_equilibrium_with": ["the phases into which the crystal would decompose, in its place", "solid Ca₃N₂ from the Materials Project", "solid Ca₃PN (structure by analogy)"]}, "unpaired_electrons": {"+1": 1, "0": 0}}, "ground_state": {"method": "r²SCAN", "program": "our DFT code", "energy_above_hull_meV_per_atom": 66, "magnetic_order": "none"}, "notes_on_the_results": {"notes": ["Aligned by the mean electrostatic potential, HSE06's valence-band top lies 0.01 eV below r²SCAN's, and its conduction-band bottom 0.02 eV above r²SCAN's, whose gap is 0.73 eV with the supercell's settings. Unless it is said below, a deep level stays put while those edges move, so its depth changes by that edge's shift.", "The formation energies and levels are from single points in our DFT code with r²SCAN, at the same k-point, on the structures that VASP relaxed: the perfect cell's and the defect's at charges of +4, +3, +2, +1 and 0, and also as the trapped hole distorts it. The elements' energies are our DFT code's too, as the chemical potentials are. The structures, the spins, the orbitals that decide which states count and the relaxation that follows a capture are VASP's. So are r²SCAN's own gap and band edges above.", "At the level (+1/0) the hole is localised on a single Pd (one with 1 P neighbour). Its energy is taken from the orbital that it empties, in the distorted cell with that orbital filled, since r²SCAN would spread it out, and moves with the valence-band top from r²SCAN to HSE06. In our tests holes that spread this far over their neighbours came out 0.2 to 0.3 eV too deep in a cell of the usual size.", "At a charge of 0, it has 6 Ca at 2.66 to 2.93 Å, where N had 6 Ca at 2.40 to 2.61 Å, and lies 0.4 Å off the site. At a charge of +1 the defect has the localised hole. 26% of its orbital is on one Pd, with 8% on one P and 28% in all on four more Pd, up to 6.0 Å away. The first Pd's bond to P, of 3.24 Å, shortens by 0.72 Å.", "These energies put the crystal 66 meV per atom above its competing phases of other formulas, so it is taken as level with them, which narrows the chemical potentials' range or fixes them.", "The following capture's numbers are only for information, and aren't settled, since the carrier is loosely trapped, and in GaN such a one's emission came out 0.8 eV too low. At a charge of +1 the defect can capture an electron from the conduction-band bottom, which frees 0.51 eV. The atoms then move, by 5.0 amu^½ Å in mass-weighted distance, and give 0.17 eV to phonons, so the emission peaks at 0.34 eV. Of that relaxation, 0.07 eV is the correction for the cell's size, mostly for the ions' polarisation beyond it. The motion and its forces are only those within the cell. By the forces that set off that motion, the phonons' mean energy is 34 meV, and so the Huang–Rhys factor is 4.9. That makes the band 0.18 eV wide at half its height in the cold, and 0.23 eV at 300 K. The two states' parabolas cross 0.17 eV up, which is the classical barrier to capture without light. Any error in HSE06's gap passes into these energies.", "With the Fermi level at the valence-band top, the formation energy is 2.04 eV at a charge of +4. By these runs that charge is never stable, and in a larger cell the defect may not keep it.", "N₂ is taken as no richer than at 1000 K and 1 bar, and all else is at 0 K. No growth is in equilibrium with so unstable a crystal. Its own atoms' chemical potentials are on average 0.07 eV higher than those that are used, and one element's may be many times that, which would shift the formation energies, but not the levels.", "At a charge of +1 the hole is no deeper than so loose a carrier can come out too deep, so it may not be localised at all. An electron that might trap itself beside it wasn't sought. Only the nearest neighbours are listed, so longer bonds may be left out.", "The remaining notes are on the crystal's structure and ground state.", "At its size, the gap in r²SCAN is typically 20 to 40% too narrow, by our tests, and can be under half the real one."]}, "run_times": {"this_property": ["Our DFT code, r²SCAN single point (14 atoms, 40 k-points): 12 s on 4 vCPUs (Intel Xeon).", "Our DFT code, HSE06 single point with band energies (14 atoms, 96 k-points, bands at 3 k-points): 3.8 min on 16 vCPUs (AMD EPYC).", "Our DFT code, HSE06 single point (14 atoms, 96 k-points): 2.5 min on 16 vCPUs (Intel Xeon).", "Our DFT code, r²SCAN single point with band energies (14 atoms, 96 k-points, bands at 4 k-points): 19 s on 4 vCPUs (Intel Xeon).", "Our DFT code, r²SCAN DFPT Γ-point phonons, permittivity and Born charges with their ground state (14 atoms, 80 k-points, 270-point k-mesh for the density and further k-points of its own for the field's response): 3.0 min on 16 vCPUs (Intel Xeon).", "pydefect, finite-size charge corrections, 34 runs: 2 to 8 s each on 4 vCPUs (AMD EPYC), summing to 2.0 min.", "Our DFT code, r²SCAN single point, 7 runs (70 atoms, 1 k-point): from 31 s to 72 s (spin-polarised, charged cell) on 4 vCPUs (Intel Xeon), summing to 5.2 min.", "Our DFT code, r²SCAN single point with band energies (14 atoms, 96 k-points, bands at 15 k-points): 33 s on 4 vCPUs (Intel Xeon).", "Its runs, timed or not, include those on the perfect crystal, and any on an element, but not those behind its hull of competing phases."]}}